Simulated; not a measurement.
{"formula": "Zr2Mo", "space_group": "C2/m", "property": "optical response and colour of a metal", "method": {"name": "r²SCAN", "program": "dft", "known_error": "In our tests on 21 metals, its reflectance near 633 nm missed the measured one by 4 percentage points in the median, but by 19 to 28 in copper, TiN and AuAl₂, and in an earlier test by 38 in VN."}, "notes": ["The spectrum is that of independent particles, without local fields or spin–orbit coupling. The free electrons' damping isn't calculated, but taken as 0.1 eV. The transitions between bands are smeared by 0.1 eV, and their lifetimes, which would smooth peaks and dips, are left out.", "A reflectance is a flat surface's at normal incidence, and the colour is that of its mirror reflection in daylight. They and ε are means over polarisations. The film is free-standing and has that mean ε, and the sunlight is AM1.5G. The sphere is far smaller than the wavelength, and a value for a range is a mean over photon energy. The dip is the lowest clear local minimum from 390 to 750 nm, and its place is only rough.", "These are the figures of the magnetic order that is given, and can change much with that order. The plasma energy and colour can be far off if the moments are false.", "The lowest plasmon is taken as the first energy at which ε₁ rises through zero with an ε₂ under 2, or under 5 if that zero is sharp. The strongest peak of energy loss can lie far higher. Over 8 eV ε₁ often grazes zero, so the plasmon can be many eV wide, and another zero could have counted. Its energy hasn't been tested against measurement."], "caution": "The crystal's structure or ground state is in some doubt; see the notes after the results.", "values": {"unscreened_plasma_energy_of_free_electrons_eV": 4.5, "least_unscreened_plasma_energy_over_polarisations_eV": 3.54, "polarisation_of_plasmon_and_onset": "in the direction in which the crystal conducts best", "lowest_plasmon_eV": 12.82, "interband_onset_eV": null, "reflectance_percent": {"450 nm": 54, "550 nm": 54, "633 nm": 52, "650 nm": 53}, "permittivity_at_633_nm": {"ε1": 3.9, "ε2": 22}, "dip_in_reflectance": {"wavelength_nm": 610, "reflectance_percent": 52}, "interband_ε2": {"0.5 eV": 80, "0.75 eV": 64, "1 eV": 40, "1.25 eV": 28, "1.5 eV": 23, "2 eV": 21, "3 eV": 21, "5 eV": 10}, "colour_CIELAB": {"L*": 78, "a*": -1, "b*": 0, "C*": 1}, "sunlight_absorbed_by_an_opaque_piece_percent": 40, "daylight_through_a_10_nm_film_percent": 19, "width_of_hyperbolic_range_eV": 0.0, "absorption_of_a_small_sphere_in_water_um2_per_um3": {"400 to 700 nm": 11, "700 to 1350 nm": 5.1}, "mean_interband_ε2_from_800_to_2500_nm": 45}, "structure": {"cell": {"a": 4.792, "b": 4.804, "c": 5.762, "beta": 112.27}, "sites": [["Zr", "4i", 0.3457, 0, 0.7066], ["Mo", "2a", 0, 0, 0]], "relaxed_in": "r²SCAN", "starting_structure": "a calculated one from the Alexandria database"}, "ground_state": {"method": "r²SCAN", "program": "dft", "energy_above_hull_meV_per_atom": 101, "magnetic_order": "ferromagnetic"}, "notes_on_the_results": {"notes": ["The free electrons' plasma energy is 4.50 eV (4.9 along a, 4.9 along b and 3.5 perpendicular to the ab plane). The plasmon is given for light polarised in the direction in which the crystal conducts best. That polarisation's ε₁ first rises through zero at 1.74 eV, but with an ε₂ of 23 that is too damped to count as a plasmon. The lowest zero that is sharp, or has little loss, is the plasmon at 12.82 eV.", "For light polarised in the direction in which the crystal conducts best, the ε₂ of the transitions between bands is already over 1 at 0.3 eV, the lowest energy that is looked at, so no onset is given. A clear window, in which it stays under 1 just above the plasmon, is looked for only where the plasmon lies under 5 eV.", "The absorption of a small sphere of it in water has no strong, clear peak between 0.5 and 5 eV, but rises to 46 μm² per μm³ by 5 eV. The sphere's plasmon needs ε₁ near −3.5 and a small ε₂.", "From 1.39 eV to 1.75 eV, ε₁ is negative for one polarisation and positive for another, and that is the widest of several such stretches. But to count as hyperbolic it has to be larger in size than ε₂ in both, and no such range is 0.05 eV wide. Within that stretch it comes nearest at 1.50 eV, where ε is −3.7 + 23i along b and 3.6 + 23i perpendicular to the ab plane.", "The remaining notes are on the crystal's structure and ground state.", "DFT often gives a metal weak moments that the real one lacks, so this one's may not be real."]}, "run_times": {"this_property": ["r²SCAN single point with independent-particle optics (3 atoms, 3,600 k-points, 1,800-point k-mesh for the optics, 55 bands, k·p interpolation between the k-points, spin-polarised): 37 s on 16 vCPUs (AMD EPYC)."]}}